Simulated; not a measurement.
{"material": "amorphous In₆₅Si₂₃Ga₁₂ oxide", "family": "amorphous oxide semiconductors", "design": {"base": "In", "second": "Ga", "second_percent": 12, "third": "Si", "third_percent": 23, "fourth": null, "fourth_percent": 0}, "nominal_atomic_percent": {"Ga": 4.59, "In": 24.86, "O": 61.76, "Si": 8.8}, "method": "The learned potential PET-MAD-S 1.6 cooled 6 melts of about 102 atoms (starting temperature 3700 to 4300 K) at 81 to 95 K/ps, with its pressure corrected to DFT's, to 45% of their starting temperature, and then to 300 K in a few ps. r²SCAN+rVV10 then relaxed each glass's atoms and volume at 0 K. Springs kept the hot anions from pairing. So fast a quench leaves more disorder than a real glass has, and the composition may really crystallise or unmix. VASP then calculated the cells in r²SCAN+rVV10 at one k-point, without spin. A cell counts as relaxed if no force is over 0.15 eV/Å. A learned potential proposes how the ions follow a strain or a field, and directions in which it slides are pinned. That can leave one cell's modulus a fifth too high. The moduli are Voigt's averages, an upper bound. Neighbours are counted within 1.32 times the cation's usual distance to its three nearest anions, and their means are over the cations. The mean bond length averages each kind of bond's median. The formation energy is from the elements' crystals and molecules, whose runs had their own cutoff and k-meshes, with no correction. The electrons' responses are plain r²SCAN's. ε∞ is from our DFT code, by perturbation theory on a 3×3×3 mesh, with the cells as VASP had relaxed them. The ions' part of κ is VASP's, with Born charges from a finite field at one k-point. The spectrum is VASP's, of independent electrons on a 3×3×3 mesh, with the empty bands raised by HSE06's shift. Tauc's line is fitted where α is 30,000 to 200,000 per cm, and no gap is given where it ends well below the cells' lowest transitions. The index is at 633 nm, from our DFT code's ε∞, with that spectrum's dispersion.", "check_against_measurements": {"summary": "Against measurements on dense films and bulk glasses of oxides and oxynitrides, this method's mean error, and its root-mean-square error in a change, were: density 1% low and 5% (45 cases); Young's modulus 18% low and 21% (29 cases); index 1% high and 3% (34 cases); dielectric constant κ 3% low and 37% (76 cases); Tauc gap 13% low and 23% (31 cases, and 1 with no value). Over amorphous materials of all sorts, they were 1% high and 2% for 50 bond lengths, and 1% high and 13% for 53 coordination numbers. No formation energy or thermal conductivity was compared. Those cases had ε∞ from VASP's finite field at one k-point, so the index and κ with our DFT code's ε∞ haven't been compared with measurements.", "properties": {"density": {"bar": "met", "least_change_taken_as_resolved": "12%"}, "Young's modulus": {"bar": "missed, with an error in a change of 21% (23% among films), against a bar of 11% and 64% for predicting no change", "least_change_taken_as_resolved": "26%"}, "refractive index": {"bar": "missed, with an error in a change of 4.1% among films, against a bar of 3.5% and 19% for predicting no change", "least_change_taken_as_resolved": "7%"}, "dielectric constant κ": {"bar": "missed, with an error in a change of 37% (45% among films), against a bar of 15% and 90% for predicting no change", "least_change_taken_as_resolved": "57%"}, "mean bond length": {"bar": "missed, with an error in a change of 2.7% among films, against a bar of 2% and 22% for predicting no change", "least_change_taken_as_resolved": "4%"}, "mean coordination number": {"bar": "missed, with an error in a change of 13% (15% among films), against a bar of 10% and 69% for predicting no change", "least_change_taken_as_resolved": "17%"}}}, "density_g_per_cm3": {"mean": 5.625, "standard_error": 0.07, "cells": 6}, "youngs_modulus_gpa": {"mean": 94.307, "standard_error": 3.333, "cells": 6}, "refractive_index": {"mean": 1.953, "standard_error": 0.015, "cells": 4}, "static_dielectric_constant": {"mean": 12.694, "standard_error": 0.954, "cells": 4}, "mean_coordination": {"mean": 5.081, "standard_error": 0.039, "cells": 6}, "mean_bond_length_angstrom": {"mean": 2.027, "standard_error": 0.004, "cells": 6}, "formation_energy_ev_per_atom": {"mean": -2.108, "standard_error": 0.004, "cells": 6}, "reuss_lower_bound_on_youngs_modulus_gpa": 86.906, "neighbours": {"Ga": {"O": {"number": 4.571, "median_distance_angstrom": 1.891}}, "In": {"O": {"number": 5.553, "median_distance_angstrom": 2.148}}, "O": {"Ga": {"number": 0.339, "median_distance_angstrom": 1.891}, "In": {"number": 2.233, "median_distance_angstrom": 2.148}, "Si": {"number": 0.574, "median_distance_angstrom": 1.636}}, "Si": {"O": {"number": 4.019, "median_distance_angstrom": 1.636}}}, "notes_on_the_results": {"remarks": ["HSE06's highest filled and lowest empty levels at Γ, which may be a defect's, lie 2.63, 3.01, 3.02, 2.93 eV apart in the cells. It puts the six levels on each side of the gap 1.14 eV further apart, on average, than r²SCAN does.", "No Tauc gap is given, since the fitted line ends below the cells' lowest transitions.", "The cells' own indices are 1.967, 1.984, 1.914, 1.947, and those cells' mean density is 5.595 g/cm³."]}, "run_times": ["r²SCAN response to a field in our DFT code, 4 runs (102 atoms): 27 to 31 s each on one H100."]}